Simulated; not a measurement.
{"subject": "A step of wet etching: the Si–Si bond of Si(OH)₃–SiH₂OH, attacked in water by HO₂⁻, as an oxidant, with 3 further water molecules", "context": "The cluster is a free molecule that stands for one site of silicon, with no lattice to hold it. The etchant is met in the SC-1 clean. Clusters and etchants are crossed systematically, so this needn't be a workable etch, and one step's rate isn't a film's etch rate.", "cluster_smiles": "O[Si:1](O)(O)[SiH2:2]O", "etchant_smiles": "[O-:3][OH:4]", "numbered_atoms": "1 is the centre, 2 leaves it, and 3 or an atom like it attacks, and parts from 4. Protons on N, O, S and halogens are free to move, so the names are of the starting forms.", "total_charge": -1, "method": {"search": "A learned potential (OrbMol-v2), with a correction for the solvent that we fitted to DFT, searched at random for the complexes, intermediates and saddles, with protons passing directly or by way of the other molecules. It kept only paths on which the named etchant breaks the named bond, though a water may bind the centre too, and which leave the cluster's other bonds whole. So an attack by another of the molecules, on another bond or on a capping group may be faster. Most of that search ran on a quicker network that we taught to copy the potential, which then refined the lowest. All structures are closed shells, so no path by way of radicals, or of the solid's own electrons and holes, was searched.", "structures_and_vibrations": "B3LYP-D4 in PySCF, in a C-PCM continuum of water with SMD's radii (but at least 2 Å for metals), then converged the lowest candidates, followed each saddle downhill to both its ends by relaxations in short steps, and gave the vibrations, by differences of its forces. Its basis is def2-SVP on H to F, and def2-TZVP on heavier atoms without the main groups' f functions, with diffuse functions on N, chalcogens and halogens. Every structure, vibration and energy here is from DFT or beyond. ", "energies": "Final energies are single points by PySCF, in the def2-TZVPD basis with density fitting, in SMD's continuum of water at 25 °C, with SMD18's radii for Br and I and at least 2 Å for each metal. Elements past Kr have def2's scalar-relativistic core potentials, and there is no other relativity, no spin–orbit coupling and no counterpoise correction. The second continuum is C-PCM, with 1.2 times the van der Waals radii (1.32 Å for H, and at least 2.4 Å for metals) and no surface tensions. The values in a vacuum are on the same structures. There most ions with two or more negative charges don't bind their last electrons, which only the basis holds in. CCSD(T) is a composite estimate of its basis limit in a vacuum, with ωB97M-V's solvation energy added: Hartree–Fock in quadruple zeta, MP2's correlation extrapolated from triple and quadruple zeta (both by PySCF), and Psi4's DLPNO-CCSD(T) less its local MP2 in triple zeta, with its normal cut-offs, but for a tight one on pairs and looser ones on triples. The bases are jun-cc-pV(n+d)Z for H, B to F and Al to Cl, cc-pwCVnZ for the d block, and aug-cc-pwCVnZ less its highest diffuse shell for the heavier p block, with core potentials from Cu on. The d block's outer cores and the heavier p block's d shells are correlated, and other cores are frozen. On 14 small reactions of ours, the local approximation was 0.014 eV (0.6% of their mean size) from canonical CCSD(T) on average, and at most 0.04 eV (3%), and bound every complex a little too weakly.", "charges_and_bond_orders": "Charges, Wiberg's bond orders (both in intrinsic atomic orbitals) and frontier levels are ωB97M-V's in SMD. Atoms are numbered by their lines in that point's own structure, and angles are in degrees.", "free_energies": "A free energy adds to each method's energy the zero-point and thermal terms of a rigid rotor and harmonic oscillator, with Grimme's free-rotor entropy for soft modes, at 1 mol/L. Each state is the lowest arrangement that was found for it, with no symmetry number or entropy of conformers, so values are for one bond. Changes of conformer and of hydrogen bonds, the moves of protons away from an intermediate's centre or within the reactants' and products' complexes, and a metal's uptake of water are all taken to be fast.", "barriers_and_rates": "The barrier is the largest rise in free energy along the path, from the separate reactants, their complex, or any intermediate that is reached before that rise's top. B3LYP-D4, with estimated thermal terms, judges which minima off the path are so reached. But where such a minimum seemed deep enough to raise the barrier, and its way in lay within about 30 kJ/mol of that top, ωB97M-V at 25 °C settles it for all methods. Every method's barrier is along the path that is lowest by ωB97M-V, which needn't be its own lowest. Rates are Eyring's, with no tunnelling or recrossing. The continuum is that of pure water at 25 °C at every temperature, which is a rough stand-in for a hot or concentrated bath, and its own entropy is counted in the energy. Bringing molecules together costs a gas's entropy here, so a barrier from the separate reactants probably grows too fast with temperature, by roughly 15 kJ/mol in 100 K, and these rates give no reliable activation energy."}, "known_errors": "These calculations missed their check against measurements, in every method. On 31 measured rates of molecules in water, ωB97M-V's barriers are 13 kJ/mol (17%) off on average, which is over a hundredfold in rate. It orders 49 of 53 clearly different pairs of molecules' rates rightly, but its differences are about as far off as the measured ones are large. Against 19 etch rates of Si, Ge and their compounds, each taken as one site's barrier, it's 27 kJ/mol (30%) off, and orders only 16 of 21 clear pairs rightly, so it doesn't predict selectivities. Its 22 activation energies are 30 kJ/mol (51%) too low on average. No molecule tested an oxidation, fluoride's attack on Si, or any bond of Si or Ge but Si–O, and nothing tested HfO₂, ZrO₂, a low-k film or any III–V compound but AlN. For Si–Si and Si–H bonds, ωB97M-V's barriers are 4 kJ/mol (5%) off on average against five etch rates of silicon, in baths with no oxidant. In our oxidations by peroxides, ωB97M-V is on average 14 kJ/mol (about 12% of the barrier) above CCSD(T) at 100 highest saddles whose O–O is over 1.7 Å, by up to 49, but on average level with it at 292 shorter ones. So a barrier with a long O–O is probably too high, and its choice between two mechanisms with unlike O–O lengths is unreliable. The products' complex is the lowest oxidised form that was found, which may lie further steps beyond the last saddle. In our own tests, three new searches in place of the one, with an earlier and less thorough way of following them up, moved 102 barriers by 4 kJ/mol (6%) on average, 13 of them by over 10, and by at most 26. Converging and vibrating the structures again in a triple-zeta basis on every atom moved 21 smaller cases' barriers by 1.2 kJ/mol (1.4%) on average, and by at most 4. The forces leave out the grid's response. Adding it, on a finer grid, moved 34 structures' free energies by 0.3 kJ/mol on average (0.4% of a typical barrier), and by at most 3.", "separate_reactants": {"about": "The zero of every level is the cluster alone at 1 mol/L, and the etchant together with its waters at 1 mol/L, each in the continuum. The etchant's waters are arranged as in a further search, for forms with fewer hydrogen bonds, whose softer vibrations lower the free energy. ", "cluster": {"centre": "Si3", "centre's_charge": 1.54, "centre's_neighbours": [{"atoms": "Si3–Si2", "group": "SiH₂(O), which leaves", "length_ang": 2.342, "bond_order": 0.88, "charge": 0.78}, {"atoms": "Si3–O4", "group": "OH", "length_ang": 1.648, "bond_order": 0.74, "charge": -0.91, "hydrogen_bonds_accepted": 0, "angle_from_the_leaving_atom": 114}, {"atoms": "Si3–O5", "group": "OH", "length_ang": 1.648, "bond_order": 0.74, "charge": -0.91, "hydrogen_bonds_accepted": 0, "angle_from_the_leaving_atom": 113}, {"atoms": "Si3–O6", "group": "OH", "length_ang": 1.647, "bond_order": 0.77, "charge": -0.91, "hydrogen_bonds_accepted": 0, "angle_from_the_leaving_atom": 105}], "highest_filled_eV": -10.023, "lowest_empty_eV": 0.666}, "etchant_with_its_waters": {"molecules": "HO₂⁻ + 3 H₂O", "highest_filled_eV": -8.871, "imaginary_modes_counted_as_real_per_cm": ["54i"]}}, "mechanism": "oxidation in several steps", "lowest_path_found": [{"point": "the reactants' complex", "molecules": "Si₂H₅O₄⁻ + H₂O₂ + 3 H₂O", "free_energy_at_25_C_kJ_per_mol": {"ωB97M-V": -1.0, "PBE0-D3(BJ)": -8.4, "r²SCAN-D4": -13.4, "LC-ωPBE-D3(BJ)": 5.0, "CCSD(T)": 0.7, "ωB97M-V in C-PCM": -10.4}, "energy_without_thermal_terms_by_ωB97M-V_kJ_per_mol": -91.4, "centre": "Si2", "centre's_charge": 1.5, "centre's_neighbours": [{"atoms": "Si2–Si5", "group": "SiH₂(O), which leaves", "length_ang": 2.359, "bond_order": 0.84, "charge": 0.7}, {"atoms": "Si2–O1", "group": "OH", "length_ang": 1.665, "bond_order": 0.7, "charge": -0.95, "hydrogen_bonds_accepted": 0, "angle_from_the_leaving_atom": 109}, {"atoms": "Si2–O3", "group": "O", "length_ang": 1.599, "bond_order": 0.94, "charge": -1.08, "hydrogen_bonds_accepted": 2, "angle_from_the_leaving_atom": 110}, {"atoms": "Si2–O4", "group": "OH", "length_ang": 1.672, "bond_order": 0.68, "charge": -0.93, "hydrogen_bonds_accepted": 0, "angle_from_the_leaving_atom": 108}]}, {"point": "held point 1", "what": "No lower saddle was found for this part, in which Si5–O7 forms. In its place this is the structure relaxed with Si5–O7 held apart, from which DFT falls to the bonded side when it's let go.", "force_left_on_that_bond_eV_per_ang": 0.05, "free_energy_at_25_C_kJ_per_mol": {"ωB97M-V": 26.1, "PBE0-D3(BJ)": 20.2, "r²SCAN-D4": 15.5, "LC-ωPBE-D3(BJ)": 29.5, "CCSD(T)": 30.1, "ωB97M-V in C-PCM": 20.0}, "energy_without_thermal_terms_by_ωB97M-V_kJ_per_mol": -52.9, "centre": "Si2", "centre's_charge": 1.55, "centre's_neighbours": [{"atoms": "Si2–Si5", "group": "SiH₂(O), which leaves", "length_ang": 2.361, "bond_order": 0.85, "charge": 0.71}, {"atoms": "Si2–O1", "group": "OH", "length_ang": 1.646, "bond_order": 0.75, "charge": -0.94, "hydrogen_bonds_accepted": 0, "angle_from_the_leaving_atom": 111}, {"atoms": "Si2–O3", "group": "OH", "length_ang": 1.643, "bond_order": 0.75, "charge": -0.95, "hydrogen_bonds_accepted": 0, "angle_from_the_leaving_atom": 110}, {"atoms": "Si2–O4", "group": "OH", "length_ang": 1.638, "bond_order": 0.77, "charge": -0.95, "hydrogen_bonds_accepted": 0, "angle_from_the_leaving_atom": 112}], "other_changing_bonds": [{"atoms": "Si5–O7", "length_ang": 3.368, "bond_order": 0}]}, {"point": "intermediate 1", "what": "an intermediate with the bond whole", "molecules": "Si₂H₇O₆⁻ + 3 H₂O", "free_energy_at_25_C_kJ_per_mol": {"ωB97M-V": 3.9, "PBE0-D3(BJ)": 4.3, "r²SCAN-D4": -2.5, "LC-ωPBE-D3(BJ)": 12.4, "CCSD(T)": 11.0, "ωB97M-V in C-PCM": -6.8}, "energy_without_thermal_terms_by_ωB97M-V_kJ_per_mol": -89.1, "centre": "Si2", "centre's_charge": 1.46, "centre's_neighbours": [{"atoms": "Si2–Si5", "group": "SiH₂(O)(O), which leaves", "length_ang": 2.357, "bond_order": 0.85, "charge": 0.75}, {"atoms": "Si2–O1", "group": "OH", "length_ang": 1.657, "bond_order": 0.74, "charge": -0.93, "hydrogen_bonds_accepted": 0, "angle_from_the_leaving_atom": 117}, {"atoms": "Si2–O3", "group": "OH", "length_ang": 1.648, "bond_order": 0.76, "charge": -0.94, "hydrogen_bonds_accepted": 0, "angle_from_the_leaving_atom": 115}, {"atoms": "Si2–O4", "group": "OH", "length_ang": 1.678, "bond_order": 0.67, "charge": -0.93, "hydrogen_bonds_accepted": 1, "angle_from_the_leaving_atom": 106}]}, {"point": "saddle 1", "what": "Between the two ends of its descents, Si2–O7 forms and Si5–O7 breaks.", "unstable_mode_per_cm": "91i", "that_mode_mostly_changes": ["Si2–O7"], "free_energy_at_25_C_kJ_per_mol": {"ωB97M-V": 20.5, "PBE0-D3(BJ)": 24.0, "r²SCAN-D4": 16.8, "LC-ωPBE-D3(BJ)": 30.2, "CCSD(T)": 28.5, "ωB97M-V in C-PCM": 10.6}, "energy_without_thermal_terms_by_ωB97M-V_kJ_per_mol": -69.1, "centre": "Si2", "centre's_charge": 1.47, "centre's_neighbours": [{"atoms": "Si2–Si5", "group": "SiH₂(O), which leaves", "length_ang": 2.321, "bond_order": 0.86, "charge": 0.75}, {"atoms": "Si2–O1", "group": "OH", "length_ang": 1.677, "bond_order": 0.68, "charge": -0.91, "hydrogen_bonds_accepted": 1, "angle_from_the_leaving_atom": 114}, {"atoms": "Si2–O3", "group": "OH", "length_ang": 1.704, "bond_order": 0.64, "charge": -0.9, "hydrogen_bonds_accepted": 1, "angle_from_the_leaving_atom": 103}, {"atoms": "Si2–O4", "group": "OH", "length_ang": 1.661, "bond_order": 0.74, "charge": -0.92, "hydrogen_bonds_accepted": 0, "angle_from_the_leaving_atom": 122}, {"atoms": "Si2–O7", "group": "O(O)", "length_ang": 2.278, "bond_order": 0.23, "charge": -0.57, "hydrogen_bonds_accepted": 1, "angle_from_the_leaving_atom": 70}], "other_changing_bonds": [{"atoms": "Si5–O7", "length_ang": 2.653, "bond_order": 0.11}]}, {"point": "intermediate 2", "what": "an adduct", "molecules": "Si₂H₇O₆⁻ + 3 H₂O", "free_energy_at_25_C_kJ_per_mol": {"ωB97M-V": 7.3, "PBE0-D3(BJ)": 10.0, "r²SCAN-D4": -1.5, "LC-ωPBE-D3(BJ)": 19.6, "CCSD(T)": 9.7, "ωB97M-V in C-PCM": -2.2}, "energy_without_thermal_terms_by_ωB97M-V_kJ_per_mol": -83.2, "centre": "Si2", "centre's_charge": 1.5, "centre's_neighbours": [{"atoms": "Si2–Si5", "group": "SiH₂(O), which leaves", "length_ang": 2.365, "bond_order": 0.81, "charge": 0.7}, {"atoms": "Si2–O1", "group": "OH", "length_ang": 1.765, "bond_order": 0.54, "charge": -0.96, "hydrogen_bonds_accepted": 0, "angle_from_the_leaving_atom": 87}, {"atoms": "Si2–O3", "group": "OH", "length_ang": 1.69, "bond_order": 0.69, "charge": -0.93, "hydrogen_bonds_accepted": 0, "angle_from_the_leaving_atom": 125}, {"atoms": "Si2–O4", "group": "OH", "length_ang": 1.698, "bond_order": 0.65, "charge": -0.89, "hydrogen_bonds_accepted": 1, "angle_from_the_leaving_atom": 118}, {"atoms": "Si2–O7", "group": "O(O)", "length_ang": 1.831, "bond_order": 0.49, "charge": -0.55, "hydrogen_bonds_accepted": 1, "angle_from_the_leaving_atom": 88}]}, {"point": "saddle 2", "what": "Between the two ends of its descents, Si5–O7 forms, Si2–Si5 breaks, O7–O8 breaks and H13 moves from O3 to O8.", "unstable_mode_per_cm": "391i", "that_mode_mostly_changes": ["O7–O8", "Si5–O7"], "free_energy_at_25_C_kJ_per_mol": {"ωB97M-V": 25.4, "PBE0-D3(BJ)": 21.3, "r²SCAN-D4": -9.4, "LC-ωPBE-D3(BJ)": 52.4, "CCSD(T)": 20.8, "ωB97M-V in C-PCM": 16.7}, "energy_without_thermal_terms_by_ωB97M-V_kJ_per_mol": -62.2, "centre": "Si2", "centre's_charge": 1.57, "centre's_neighbours": [{"atoms": "Si2–Si5", "group": "SiH₂(O)(O), which leaves", "length_ang": 2.446, "bond_order": 0.65, "charge": 0.75}, {"atoms": "Si2–O1", "group": "OH", "length_ang": 1.725, "bond_order": 0.6, "charge": -0.95, "hydrogen_bonds_accepted": 0, "angle_from_the_leaving_atom": 96}, {"atoms": "Si2–O3", "group": "OH", "length_ang": 1.689, "bond_order": 0.68, "charge": -0.93, "hydrogen_bonds_accepted": 0, "angle_from_the_leaving_atom": 137}, {"atoms": "Si2–O4", "group": "OH", "length_ang": 1.698, "bond_order": 0.64, "charge": -0.9, "hydrogen_bonds_accepted": 1, "angle_from_the_leaving_atom": 110}, {"atoms": "Si2–O7", "group": "O(O)(Si)", "length_ang": 1.754, "bond_order": 0.58, "charge": -0.59, "hydrogen_bonds_accepted": 0, "angle_from_the_leaving_atom": 68}], "other_changing_bonds": [{"atoms": "Si5–O7", "length_ang": 2.413, "bond_order": 0.19}, {"atoms": "O7–O8", "length_ang": 1.609, "bond_order": 0.8}]}, {"point": "the products' complex", "molecules": "Si₂H₅O₅⁻ + 4 H₂O", "free_energy_at_25_C_kJ_per_mol": {"ωB97M-V": -587.9, "PBE0-D3(BJ)": -570.3, "r²SCAN-D4": -589.4, "LC-ωPBE-D3(BJ)": -572.7, "CCSD(T)": -594.9, "ωB97M-V in C-PCM": -597.7}, "energy_without_thermal_terms_by_ωB97M-V_kJ_per_mol": -677.9, "centre": "Si2", "centre's_charge": 1.93, "centre's_neighbours": [{"atoms": "Si2–Si5", "group": "SiH₂(O)(O), which leaves", "length_ang": 3.148, "bond_order": 0, "charge": 1.35}, {"atoms": "Si2–O1", "group": "OH", "length_ang": 1.639, "bond_order": 0.74, "charge": -0.93, "hydrogen_bonds_accepted": 1}, {"atoms": "Si2–O3", "group": "OH", "length_ang": 1.643, "bond_order": 0.74, "charge": -0.92, "hydrogen_bonds_accepted": 0}, {"atoms": "Si2–O4", "group": "OH", "length_ang": 1.627, "bond_order": 0.77, "charge": -0.95, "hydrogen_bonds_accepted": 0}, {"atoms": "Si2–O7", "group": "O(Si)", "length_ang": 1.625, "bond_order": 0.74, "charge": -1.03, "hydrogen_bonds_accepted": 0}]}], "barrier": {"at_25_C_kJ_per_mol": {"ωB97M-V": 27.1, "PBE0-D3(BJ)": 32.4, "r²SCAN-D4": 30.1, "LC-ωPBE-D3(BJ)": 52.4, "CCSD(T)": 30.1, "ωB97M-V in C-PCM": 30.4}, "range_over_the_methods_kJ_per_mol": 25.3, "that_range_as_percent_of_ωB97M-V's_barrier": 93, "by_ωB97M-V_it_runs": "from the reactants' complex to held point 1", "its_parts_by_ωB97M-V_kJ_per_mol": {"energy_in_a_vacuum": 64.0, "the_continuum": -25.5, "zero_point_energy": -9.9, "thermal_enthalpy": 1.0, "minus_T_times_entropy": -2.6}, "the_same_rise_by_the_structures'_B3LYP-D4_kJ_per_mol": 28.0}, "rates": [{"celsius": 25, "barrier_by_ωB97M-V_kJ_per_mol": 27.1, "log10_of_the_rate_per_second_with_1_mol_per_L_of_etchant": {"ωB97M-V": 8.0, "PBE0-D3(BJ)": 7.1, "r²SCAN-D4": 7.5, "LC-ωPBE-D3(BJ)": 3.6, "CCSD(T)": 7.5, "ωB97M-V in C-PCM": 7.5}, "log10_of_the_dilute_rate_constant_from_the_separate_reactants_by_ωB97M-V_L_per_mol_s": 8.2}, {"celsius": 80, "barrier_by_ωB97M-V_kJ_per_mol": 38.9, "log10_of_the_rate_per_second_with_1_mol_per_L_of_etchant": {"ωB97M-V": 7.1, "PBE0-D3(BJ)": 7.4, "r²SCAN-D4": 8.4, "LC-ωPBE-D3(BJ)": 3.2, "CCSD(T)": 6.5, "ωB97M-V in C-PCM": 8.0}}], "another_path": {"mechanism": "oxidation in several steps", "points": ["the reactants' complex", {"point": "saddle 3", "what": "Between the two ends of its descents, Si2–O7 forms.", "unstable_mode_per_cm": "104i", "that_mode_mostly_changes": ["Si2–O7"], "free_energy_at_25_C_kJ_per_mol": {"ωB97M-V": 27.0, "PBE0-D3(BJ)": 26.7, "r²SCAN-D4": 17.5, "LC-ωPBE-D3(BJ)": 35.4, "CCSD(T)": 32.6, "ωB97M-V in C-PCM": 17.7}, "energy_without_thermal_terms_by_ωB97M-V_kJ_per_mol": -61.0, "centre": "Si2", "centre's_charge": 1.48, "centre's_neighbours": [{"atoms": "Si2–Si5", "group": "SiH₂(O), which leaves", "length_ang": 2.349, "bond_order": 0.85, "charge": 0.74}, {"atoms": "Si2–O1", "group": "OH", "length_ang": 1.666, "bond_order": 0.72, "charge": -0.93, "hydrogen_bonds_accepted": 0, "angle_from_the_leaving_atom": 119}, {"atoms": "Si2–O3", "group": "OH", "length_ang": 1.701, "bond_order": 0.65, "charge": -0.94, "hydrogen_bonds_accepted": 0, "angle_from_the_leaving_atom": 92}, {"atoms": "Si2–O4", "group": "OH", "length_ang": 1.662, "bond_order": 0.73, "charge": -0.94, "hydrogen_bonds_accepted": 0, "angle_from_the_leaving_atom": 121}, {"atoms": "Si2–O7", "group": "O(O)", "length_ang": 2.326, "bond_order": 0.22, "charge": -0.54, "hydrogen_bonds_accepted": 2, "angle_from_the_leaving_atom": 86}]}, "intermediate 2", "saddle 2", "the products' complex"], "barrier_at_25_C_kJ_per_mol": {"ωB97M-V": 28.0, "PBE0-D3(BJ)": 35.2, "r²SCAN-D4": 30.9, "LC-ωPBE-D3(BJ)": 52.4, "CCSD(T)": 32.6, "ωB97M-V in C-PCM": 28.1}}, "net_reaction": {"about": "That bond's reaction with the neutral reagent, between separate molecules in the continuum with no explicit water, each at 1 mol/L but for water, which is pure. The path's own products may differ from these, as by taking up water. Against eight measured equilibria, ωB97M-V's net reactions are 28 kJ/mol (109%) too favourable for the four in which HF replaces a borate's OH, and 6 (47%) off on average for the rest.", "smiles": "OO + O[SiH2][Si](O)(O)O >> O + O[SiH2]O[Si](O)(O)O", "free_energy_at_25_C_kJ_per_mol": {"ωB97M-V": -582.5, "PBE0-D3(BJ)": -557.0, "r²SCAN-D4": -573.9, "LC-ωPBE-D3(BJ)": -570.2, "CCSD(T)": -593.4, "ωB97M-V in C-PCM": -584.8}, "energy_without_thermal_terms_by_ωB97M-V_kJ_per_mol": -600.9}, "other_saddles_or_held_points": {"about": "These are the structures' own B3LYP-D4 energies, with no thermal terms, above the reactants' complex. None is on the paths above.", "list": [{"between": ["the products' complex", "intermediate 1"], "is_a_saddle": true, "energy_kJ_per_mol": 51.3, "changing_bonds_ang": ["Si–Si 2.48", "Si–O 2.66", "O–O 1.62"]}]}, "starts_in_the_search": 8113, "doubts": ["Some of these results are doubtful; see the notes after them."], "series": ["Si(OH)₃ bound to a substituted Si, in which what changes is the group that leaves", "Si(OH)₃–SiH₂OH with each etchant"], "structures_ang": {"the separate cluster": ["O -0.403 1.040 -2.103", "Si -0.522 1.294 -0.459", "Si 0.334 -0.631 0.563", "O 1.920 -0.912 0.215", "O 0.405 -0.505 2.205", "O -0.640 -1.862 0.066", "H -0.718 1.735 -2.702", "H -1.938 1.532 -0.065", "H 0.263 2.492 -0.055", "H 2.176 -1.027 -0.712", "H -0.420 -0.385 2.699", "H -0.454 -2.773 0.347"], "the reactants' complex": ["O -0.768 -1.914 -1.277", "Si -1.189 -1.538 0.289", "O -1.925 -0.121 0.376", "O -2.125 -2.859 0.703", "Si 0.742 -1.551 1.645", "O 1.553 -0.082 1.528", "O -2.253 1.010 -1.933", "O -1.055 0.530 -2.586", "O 0.753 2.111 -1.440", "O 2.858 0.392 -0.860", "O -0.334 1.809 1.096", "H -0.775 -1.128 -1.870", "H -2.190 0.569 -1.013", "H -2.440 -2.899 1.619", "H 1.747 -2.575 1.253", "H 0.412 -1.813 3.079", "H 0.951 0.707 1.479", "H -0.343 1.136 -2.214", "H 0.364 2.164 -0.537", "H 1.557 1.553 -1.313", "H 2.497 0.186 0.035", "H 3.716 0.812 -0.696", "H -1.036 1.112 0.867", "H -0.716 2.389 1.770"], "held point 1": ["O 1.277 -2.072 -1.616", "Si 0.226 -0.925 -1.079", "O -1.108 -1.717 -0.537", "O -0.068 -0.004 -2.402", "Si 1.173 0.346 0.672", "O 2.495 -0.550 1.212", "O -1.762 1.937 0.225", "O -1.489 2.824 1.353", "O 2.575 -3.218 0.503", "O -0.582 2.566 -1.938", "O -2.749 -0.286 1.001", "H 1.713 -2.622 -0.920", "H -1.765 -1.215 0.026", "H -0.282 0.967 -2.283", "H 1.645 1.687 0.233", "H 0.259 0.558 1.828", "H 3.002 -0.220 1.970", "H -0.815 2.334 1.856", "H 2.625 -2.328 0.921", "H 2.017 -3.745 1.094", "H -1.248 2.951 -2.527", "H -1.065 2.400 -1.043", "H -3.677 -0.306 0.725", "H -2.398 0.641 0.726"], "intermediate 1": ["O -0.138 -2.350 0.318", "Si -0.792 -0.841 0.110", "O -2.299 -0.997 0.760", "O -1.021 -0.549 -1.526", "Si 0.459 0.975 0.940", "O 1.850 0.075 1.652", "O -0.954 2.135 0.263", "O -0.980 2.268 -1.187", "O 2.530 -1.719 -0.193", "O 1.505 -0.803 -2.595", "O -3.435 1.476 0.905", "H 0.829 -2.393 0.154", "H -2.818 -0.160 0.863", "H -0.176 -0.611 -2.041", "H 1.384 1.653 -0.009", "H 0.017 1.578 2.235", "H 1.624 -0.436 2.444", "H -1.117 1.342 -1.495", "H 2.438 -1.042 0.540", "H 3.378 -2.167 -0.058", "H 1.992 -1.108 -1.792", "H 1.880 0.067 -2.797", "H -3.632 1.770 1.807", "H -2.521 1.837 0.703"], "saddle 1": ["O -1.158 0.721 0.844", "Si -0.276 0.631 -0.580", "O 0.596 2.090 -0.460", "O -1.127 0.984 -1.962", "Si 1.394 -0.979 -0.541", "O 2.957 -0.390 -0.345", "O -1.209 -1.440 -0.757", "O -1.853 -1.835 0.489", "O -3.041 -1.038 -2.550", "O 0.590 0.796 3.038", "O 2.631 1.787 1.370", "H -1.640 -0.120 1.009", "H 0.082 2.912 -0.501", "H -1.813 0.349 -2.257", "H 1.121 -1.916 0.589", "H 1.464 -1.776 -1.793", "H 3.013 0.355 0.300", "H -1.176 -2.388 0.919", "H -2.833 -1.549 -3.346", "H -2.389 -1.356 -1.850", "H -0.067 0.775 2.303", "H 0.709 -0.133 3.286", "H 1.967 2.093 0.710", "H 2.059 1.426 2.084"], "intermediate 2": ["O 1.376 -2.805 1.063", "Si 0.202 -1.656 0.419", "O -0.909 -2.885 0.083", "O 1.253 -1.225 -0.842", "Si 0.394 -0.518 2.483", "O -0.513 0.850 2.834", "O -0.985 -0.360 -0.095", "O -1.659 -0.546 -1.387", "O 0.700 3.000 -1.674", "O 0.448 0.459 -2.809", "O -0.908 2.221 0.421", "H 0.990 -3.496 1.619", "H -1.713 -2.557 -0.348", "H 2.037 -1.792 -0.894", "H 0.068 -1.458 3.596", "H 1.840 -0.174 2.668", "H -0.659 1.472 2.088", "H -1.001 -0.147 -2.017", "H 0.257 3.689 -2.192", "H 0.098 2.827 -0.909", "H 0.911 -0.115 -2.152", "H 0.566 1.376 -2.469", "H -1.807 2.580 0.369", "H -0.985 1.261 0.147"], "saddle 2": ["O 2.128 -2.710 0.839", "Si 0.873 -1.719 0.193", "O 0.057 -3.091 -0.360", "O 1.715 -0.971 -1.077", "Si 0.729 -0.223 2.123", "O 0.899 1.405 1.781", "O -0.532 -0.672 0.116", "O -1.504 -0.726 -1.165", "O -0.508 2.578 -0.275", "O 0.357 0.982 -2.427", "O -2.957 1.377 -0.237", "H 2.782 -2.232 1.368", "H -0.779 -2.846 -0.785", "H 2.569 -1.370 -1.294", "H -0.471 -0.438 2.989", "H 1.895 -0.475 3.033", "H 0.368 1.786 1.042", "H -0.963 -0.178 -1.782", "H -0.546 3.546 -0.244", "H -1.447 2.264 -0.222", "H 0.977 0.352 -1.991", "H 0.144 1.641 -1.731", "H -2.533 0.538 -0.559", "H -3.253 1.181 0.665"], "the products' complex": ["O 1.550 -1.094 0.760", "Si 0.054 -1.696 1.052", "O 0.143 -2.932 2.131", "O -0.561 -2.412 -0.273", "Si -1.545 1.000 1.346", "O -0.510 1.975 0.615", "O -0.909 -0.516 1.620", "O -1.585 -0.832 -2.173", "O -0.106 1.416 -1.881", "O 1.952 1.468 1.321", "O 2.057 -0.361 -1.954", "H 1.748 -0.146 1.021", "H 0.654 -2.787 2.941", "H -0.942 -1.829 -0.987", "H -2.785 0.785 0.544", "H -1.942 1.480 2.699", "H -0.269 1.697 -0.914", "H -2.504 -0.616 -1.952", "H -0.268 2.197 -2.430", "H -1.098 0.031 -2.120", "H 1.020 1.753 1.043", "H 2.547 1.835 0.651", "H 1.345 0.314 -2.003", "H 1.953 -0.730 -1.054"], "saddle 3": ["O 1.945 -1.353 0.950", "Si 1.694 -0.235 -0.260", "O 3.082 -0.575 -1.182", "O 1.998 1.351 0.136", "Si 0.274 -0.779 -2.051", "O -1.326 -0.289 -2.008", "O -0.257 0.191 0.933", "O -0.454 1.618 1.147", "O -2.535 -0.886 0.309", "O -1.665 2.319 -1.193", "O 0.215 -0.938 3.229", "H 1.403 -1.288 1.760", "H 3.912 -0.675 -0.693", "H 1.234 1.763 0.599", "H 0.313 -2.261 -2.240", "H 0.796 -0.171 -3.305", "H -1.860 -0.615 -1.233", "H -0.952 1.903 0.335", "H -2.518 -1.813 0.590", "H -1.675 -0.481 0.659", "H -1.602 1.425 -1.605", "H -2.615 2.496 -1.119", "H -0.060 -0.402 2.422", "H 0.653 -0.306 3.819"]}, "notes_on_the_results": {"doubts": ["The highest point of the climb is held point 1, and no saddle, so the barrier is only a rough one."]}, "run_times": ["search by a learned potential (OrbMol-v2) plus a model of solvation (24 atoms): 838 s on 32 vCPUs (AMD EPYC).", "convergence of saddles, with the descents to their ends, by B3LYP-D4 in C-PCM water, in PySCF, 5 runs (24 atoms): 373 to 793 s each on 8 vCPUs (AMD EPYC, Intel Xeon).", "relaxation of the lowest candidates by B3LYP-D4 in C-PCM water, in PySCF, 4 runs (24 atoms): 305 to 397 s each on 8 vCPUs (AMD EPYC, Intel Xeon).", "vibrations by B3LYP-D4 in C-PCM water, in PySCF, 9 runs (13 to 24 atoms): 92 to 834 s each on 16 vCPUs (AMD EPYC).", "def2-TZVPD single points in PySCF, in four functionals in SMD water, and in ωB97M-V also in C-PCM and a vacuum, 14 runs (3 to 24 atoms): 18 to 981 s each on 4 vCPUs (AMD EPYC, Intel Xeon).", "search by a learned potential (OrbMol-v2) plus a model of solvation, 3 runs (12 to 13 atoms): 32 to 329 s each on 16 vCPUs (AMD EPYC, Intel Xeon).", "relaxation of the lowest candidates by B3LYP-D4 in C-PCM water, in PySCF, 5 runs (3 to 13 atoms): 17 to 208 s each on 4 vCPUs (AMD EPYC).", "vibrations by B3LYP-D4 in C-PCM water, in PySCF, 4 runs (3 to 12 atoms): 7 to 258 s each on 4 vCPUs (AMD EPYC).", "search by a learned potential (OrbMol-v2) plus a model of solvation, 2 runs (3 to 4 atoms): 10 to 60 s each on 4 vCPUs (AMD EPYC)."]}